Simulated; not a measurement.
{"formula": "Tl3AcPu2Se6", "space_group": "C2/m", "property": "orbital make-up of the electronic states", "method": {"name": "r²SCAN+rVV10, with Löwdin's projections of the states", "program": "our DFT code", "known_error": "In our tests on 61 crystals, our DFT code and VASP agreed within 0.05 eV on a centre and 1 point on a share nine times in ten, but another choice of orbitals often changes a share by 10 to 60% of itself, and typically moves a centre by 0.1 eV, or by 0.3 for an early metal's d and 0.7 for a metal's p."}, "notes": ["Our DFT code projects the states on free atoms' orbitals, made orthogonal by Löwdin's method, and our own script averages over energy, so counts and shares are approximate.", "A shell's centre is the mean energy of the middle 80% of its filled states, over all its element's atoms, and its marks are the means around their 10% and 90% points. Its count includes its share of the bonds, so a formally empty shell has one too.", "Energies are from the valence-band top, and states are counted down to −12 eV, or −17 for Tl 6s, Tl 6p, Ac 6d, Pu 6d and Se 4p. A shell may have gaps between its marks, so its centre is a mean and needn't be a level. Weight in a distant band can pull a mark far out, and the centre too.", "In reality the 5f states of Pu are much changed by spin–orbit coupling and by correlation, which are left out, so their figures are only a rough guide.", "The shares of the highest filled and the lowest empty state are means over any states that are degenerate with them. Those within 0.3 eV can differ, since a flatter band nearby can outweigh that state.", "The rest of the states lies in shells that aren't named, such as most elements' outer s, or in no orbital, as between the atoms. Most metals' empty p shells aren't projected on, so their neighbours' counts and shares take in part of that weight.", "The d shells of Ac and Pu are wide enough to take in part of the neighbours' states, so their weight in the filled states can be too high.", "The f shell of Ac is empty in the free atom, so its count is mixed in from other states, and its weight in the filled states depends much on the projection.", "These states are calculated without spin–orbit coupling, which would split Se 4p and Tl 6p.", "The remaining notes are on the crystal's structure and ground state.", "A partly filled 5f shell has several states in r²SCAN, and a calculation can end in one that is up to 0.1 eV per atom above the lowest, with another gap and another ranking of the magnetic orders.", "r²SCAN puts the filled 5f levels of plutonium too high and the empty ones too low, so the real gap may be much wider than r²SCAN's.", "With spin–orbit coupling a gap in r²SCAN+rVV10 is usually too narrow, so it needn't be nearer the real one than the gap without.", "r²SCAN+rVV10 can choose the wrong magnetic order, or give one to a crystal that really has none."], "caution": "The crystal's structure or ground state is in some doubt; see the notes after the results.", "structure": {"cell": {"a": 7.578, "b": 13.013, "c": 7.992, "beta": 108.27}, "sites": [["Tl", "2a", 0, 0, 0], ["Tl", "4g", 0, 0.3361, 0], ["Ac", "2d", 0, 0.5, 0.5], ["Pu", "4h", 0, 0.167, 0.5], ["Se", "4i", 0.2214, 0, 0.7096], ["Se", "8j", 0.2455, 0.3255, 0.7145]], "relaxed_in": "r²SCAN+rVV10", "starting_structure": "a calculated one from the Alexandria database"}, "values": {"filled_shells": {"Tl 6s": {"electrons_per_atom": 1.9, "centre_eV": -4.67, "lower_mark_eV": -5.9, "upper_mark_eV": -1.3}, "Tl 6p": {"electrons_per_atom": 0.9, "centre_eV": null, "lower_mark_eV": null, "upper_mark_eV": -1.8}, "Ac 6d": {"electrons_per_atom": 1.8, "centre_eV": null, "lower_mark_eV": null, "upper_mark_eV": -1.4}, "Ac 5f": {"electrons_per_atom": 0.4, "centre_eV": -2.29, "lower_mark_eV": -4.8, "upper_mark_eV": -0.9}, "Pu 6d": {"electrons_per_atom": 2.0, "centre_eV": null, "lower_mark_eV": null, "upper_mark_eV": -1.6}, "Pu 5f": {"electrons_per_atom": 5.3, "centre_eV": -0.63, "lower_mark_eV": -1.9, "upper_mark_eV": -0.1}, "Se 4p": {"electrons_per_atom": 4.5, "centre_eV": -2.36, "lower_mark_eV": -4.0, "upper_mark_eV": -1.2}}, "shares_within_0.3_eV_of_the_valence_band_top_percent": {"Pu 5f": 90, "Se 4p": 7, "Ac 6d": 1, "Pu 6d": 1, "Tl 6s": 1, "the rest": 1}, "shares_within_0.3_eV_of_the_conduction_band_bottom_percent": {"Pu 5f": 87, "Se 4p": 7, "Tl 6p": 2, "Ac 6d": 1, "Pu 6d": 1, "the rest": 1}, "shares_of_the_highest_filled_state_percent": {"Pu 5f": 75, "Se 4p": 21, "Tl 6s": 2, "Ac 5f": 1, "the rest": 1}, "shares_of_the_lowest_empty_state_percent": {"Pu 5f": 93, "Ac 6d": 3, "Pu 6d": 1, "Tl 6p": 1, "Se 4p": 1, "the rest": 1}}, "ground_state": {"method": "r²SCAN+rVV10", "program": "our DFT code", "energy_above_hull_meV_per_atom": 15, "magnetic_order": "antiferromagnetic"}, "notes_on_the_results": {"notes": ["Part of Tl 6p lies far down, among the s bands, which pull its lower mark down to −12.4 eV, and can pull its centre too, which comes out at −4.04 eV, so neither is given as a value.", "Part of Ac 6d lies far down, among the s bands, which pull its lower mark down to −12.5 eV, and can pull its centre too, which comes out at −3.83 eV, so neither is given as a value.", "Part of Pu 6d lies far down, among the s bands, which pull its lower mark down to −12.5 eV, and can pull its centre too, which comes out at −4.31 eV, so neither is given as a value.", "The remaining notes are on the crystal's structure and ground state.", "The ground state's moments on plutonium are the spins alone, without the orbital moments that spin–orbit coupling brings. The real moments on plutonium, and their order, may be quite different, or they may vanish.", "The ground state's band edges weren't searched for again with spin–orbit coupling, so its gap with that may be too wide."]}, "run_times": {"this_property": ["Our DFT code, r²SCAN+rVV10 single point with density of states (24 atoms, 36 k-points, 288-point k-mesh for the density of states, spin-polarised): 14 min on 16 vCPUs (Intel Xeon)."]}}